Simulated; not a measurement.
{"step": "Si–Si + a free H atom → Si• + H–Si, or a bridge of H", "site": "a vacancy of O", "place": "5.6 Å into the amorphous SiO₂ from interface 2, the C face, (000-1), of 4H-SiC under SiO₂", "stack": "SiO₂ on the polar faces of 4H-SiC", "series": ["the reactions of one O vacancy (at O270, a vacancy of O) in a stack of SiO₂ on the polar faces of 4H-SiC, by the reagent"], "model": "The clean cell has 282 atoms and is 11.1 × 11.1 Å in the plane. It repeats 15 Å of 4H-SiC and 11 Å of amorphous SiO₂, with no vacuum. In the plane the 4H-SiC has r²SCAN's lattice constant (a = 3.078 Å). The film is one small, fully bonded network of about 2.2 g/cm³, which stands in for the glass. Interface 1 has 11 Si–O bonds to the film, with one C adatom on three Si. Interface 2 has eight C–Si and three C–O bonds to the film. The cell is one of 48 networks that were annealed by switching bonds under a model of springs, with eight H atoms on chosen sorts of site. The learned potential PET-MAD relaxed the lowest, and r²SCAN chose among eight for a low energy, a clean gap, a small field in the channel and a usual density. The cell was aged until 47 anneals and pushes with PET-MAD proposed nothing that r²SCAN put 0.01 eV lower. r²SCAN then relaxed its atoms and its period. A real interface has many local structures, and this is only one.", "method": "Plane-wave PAW DFT in our DFT code, with waves that fade out about a cutoff of 510 eV and end at 561, the one k-point (¼, ¼, ¼) and 0.01 eV of Gaussian smearing. A model of springs sketched routes for this step, with its possible partners and the sides from which they meet. A learned potential followed those, and proposed 2 routes. The meta-GGA r²SCAN took a single point at each one's top, and relaxed the ends of the lowest 1, with all atoms free in a fixed lattice. It ran a climbing-image nudged elastic band of five inner images on 1 of them. The screened hybrid HSE06 then relaxed that route's ends and band again. The values in the double range-separated hybrid HISS and the long-range corrected hybrid LC-ωPBE are single points on HSE06's structures. The values in r²SCAN+rVV10 and the GGA RPBE are single points on r²SCAN's structures. The periodic images of each stage's fitted dipole are removed by this study's own model of layered dielectrics. Every functional's start, top and end were solved with a search for lower electronic states. This is one step at one site of one model, and another mechanism can be lower. The energies have no vibrations, tunnelling or temperature.", "known_errors": "Against 10 measured activation energies of H₂'s reaction with dangling bonds and of the H's loss, with zero-point terms, HSE06 was 0.35 eV off on average (16% of their size). That missed our marks, but beat predicting no change between like cases. The others' mean misses were: HISS 0.36 eV (17%), r²SCAN 0.39 eV (18%). At the Si and Ge of a channel, its barriers counted from H₂ in the gas were on average 0.33 eV too low (21%), and its energies to free an H atom 0.48 eV too high (18%). Some of the measured barriers count from H₂ dissolved in the oxide, which could move that first error by 0.1 eV (6%) either way. Those are all in Si, SiGe, SiC or SiO₂, and no other material's, passivant's or step's energy was checked. In 162 cases drawn at random, a wider search from another seed found a top over 0.1 eV lower in r²SCAN for 11, by up to 1.05 eV (65% of its barrier). In 124 cases, VASP's r²SCAN barrier on the same structures differed by 0.01 eV on average (0.9%). A site alone was relaxed once from the clean stack's structure, with no search for lower forms. ", "conventions": "The reaction energy is the end's less the start's. Each is this route's own local minimum, with the reactants or the products side by side, and their lowest form can lie well under it. Atoms keep their numbers in the clean stack, but for added ones and the site's own H, which follow those, and z runs across the layers. Each near atom is given in one periodic image, so a bond may cross the cell's edge. An IAO charge is an atom's charge in our DFT code's intrinsic atomic orbitals.", "bonds_in_HSE06": {"broken": ["Si203–Si216"], "formed": ["Si203–H283"]}, "barrier_eV": {"HSE06": 0.16, "HISS": 0.15, "LC-ωPBE": 0.16, "r²SCAN": 0.11, "r²SCAN+rVV10": 0.11, "RPBE": 0.24}, "reverse_barrier_eV": {"HSE06": 1.21, "HISS": 1.31, "LC-ωPBE": 1.27, "r²SCAN": 1.21, "r²SCAN+rVV10": 1.19, "RPBE": 1.05}, "reaction_energy_eV": {"HSE06": -1.05, "HISS": -1.16, "LC-ωPBE": -1.11, "r²SCAN": -1.1, "r²SCAN+rVV10": -1.07, "RPBE": -0.81}, "eV over the neutral site alone and a free H atom": {"start": {"HSE06": 0.05, "HISS": 0.03, "LC-ωPBE": 0.05, "r²SCAN": -0.06, "r²SCAN+rVV10": -0.13, "RPBE": 0.13}, "top": {"HSE06": 0.2, "HISS": 0.19, "LC-ωPBE": 0.22, "r²SCAN": 0.05, "r²SCAN+rVV10": -0.02, "RPBE": 0.37}, "end": {"HSE06": -1.01, "HISS": -1.12, "LC-ωPBE": -1.05, "r²SCAN": -1.15, "r²SCAN+rVV10": -1.2, "RPBE": -0.68}}, "agreement_of_the_functionals": {"spread_of_the_barrier": "0.13 eV, or 81% of HSE06's barrier", "all_give_the_reaction_energy_one_sign": true}, "paths": {"HSE06": {"distance_along_it_angstrom": [0.0, 1.02, 2.27, 3.24, 4.59, 5.81, 7.05], "uncorrected_energy_eV": [0.0, 0.01, 0.06, 0.16, -0.48, -0.9, -1.05], "lengths_angstrom": {"Si203–Si216": [2.42, 2.42, 2.42, 2.42, 2.82, 3.34, 3.39], "Si203–H283": [4.52, 3.81, 3.17, 2.4, 1.5, 1.46, 1.46]}}, "r²SCAN": {"distance_along_it_angstrom": [0.0, 1.21, 2.34, 3.57, 4.93, 6.2, 7.58], "uncorrected_energy_eV": [0.0, 0.01, 0.02, 0.11, -0.51, -0.91, -1.1], "lengths_angstrom": {"Si203–Si216": [2.42, 2.42, 2.42, 2.42, 2.73, 3.31, 3.37], "Si203–H283": [4.82, 3.91, 3.41, 2.48, 1.51, 1.46, 1.46]}}}, "hydrogen's_vibrations_in_r²SCAN": {"moving_atoms_with_all_others_held": ["H283"], "harmonic_modes_per_cm": {"start": ["38i", 188, 291], "top": ["309i", 252, 593], "end": [744, 835, 2268]}, "zero_point_energy_to_add_eV": {"barrier": {"H": 0.023, "D": 0.016}, "reverse_barrier": {"H": -0.186, "D": -0.132}, "reaction_energy": {"H": 0.209, "D": 0.148}}}, "rates": {"about": "Estimates as (kT/h) exp(−barrier/kT), with any zero-point term above, and with no entropy or tunnelling. They are for atoms that already lie as at that end, so the supply of a reactant isn't in them. A barrier under 0.15 eV has none, nor has a path with no top between its ends, or an end that is held or that lies over a dip. The isotope ratio is from the harmonic partition functions of the modes above. An error of 0.1 eV is a factor of 18 at 125 °C, and of 6 at 400 °C.", "forward at 125 °C": {"log10_per_second": {"HSE06": 10.6, "HISS": 10.7, "LC-ωPBE": 10.6, "RPBE": 9.6}, "spread_in_decades": 1.1, "rate_over_that_with_D_for_every_moving_H": 1.3}, "forward at 400 °C": {"log10_per_second": {"HSE06": 11.8, "HISS": 11.9, "LC-ωPBE": 11.8, "RPBE": 11.2}, "spread_in_decades": 0.7, "rate_over_that_with_D_for_every_moving_H": 1.4}, "reverse at 125 °C": {"log10_per_second": {"HSE06": 0.0, "HISS": -1.3, "LC-ωPBE": -0.8, "r²SCAN": 0.0, "r²SCAN+rVV10": 0.2, "RPBE": 2.0}, "spread_in_decades": 3.3, "rate_over_that_with_D_for_every_moving_H": 4.1}, "reverse at 400 °C": {"log10_per_second": {"HSE06": 5.5, "HISS": 4.7, "LC-ωPBE": 5.0, "r²SCAN": 5.5, "r²SCAN+rVV10": 5.6, "RPBE": 6.7}, "spread_in_decades": 2.0, "rate_over_that_with_D_for_every_moving_H": 2.2}}, "electrons_in_HSE06": {"gap of 4H-SiC, eV": 3.13, "start": {"iao_charges": {"H283": 0.01, "Si203": 1.36, "Si216": 1.4}, "hirshfeld_spins": {"H283": 0.85}, "localised orbitals over the valence edge of 4H-SiC": [{"eV": -1.21, "spin": "up", "filling": 1.0, "largest_shares": {"Si203": 0.12, "Si216": 0.12, "O244": 0.07, "H283": 0.05}}]}, "top": {"iao_charges": {"H283": 0.02, "Si203": 1.33, "Si216": 1.41}, "hirshfeld_spins": {"H283": 0.7}, "localised orbitals over the valence edge of 4H-SiC": [{"eV": -1.22, "spin": "down", "filling": 1.0, "largest_shares": {"Si203": 0.12, "Si216": 0.11, "O244": 0.07, "O223": 0.05}}, {"eV": -0.57, "spin": "up", "filling": 1.0, "largest_shares": {"H283": 0.17, "Si216": 0.05, "Si203": 0.05, "O244": 0.03}}, {"eV": 4.25, "spin": "down", "filling": 0.0, "largest_shares": {"H283": 0.34}}]}, "end": {"iao_charges": {"H283": -0.16, "Si203": 1.54, "Si216": 1.36}, "hirshfeld_spins": {"Si216": 0.57, "O223": 0.09}, "localised orbitals over the valence edge of 4H-SiC": [{"eV": 1.27, "spin": "up", "filling": 1.0, "largest_shares": {"Si216": 0.49, "H283": 0.14, "O223": 0.11, "O260": 0.08}}, {"eV": 4.37, "spin": "down", "filling": 0.0, "largest_shares": {"Si216": 0.39, "H283": 0.11, "O223": 0.08, "O260": 0.07}}]}}, "ends_in_HSE06": {"start": [{"atom": "H283", "bonds_angstrom": {}}, {"atom": "Si203", "bonds_angstrom": {"O276": 1.633, "O244": 1.643, "O247": 1.65, "Si216": 2.423}, "bond_angles_degrees": [93.9, 100.9, 105.6, 112.8, 115.6, 126.7]}, {"atom": "Si216", "bonds_angstrom": {"O223": 1.622, "O269": 1.644, "O260": 1.648, "Si203": 2.423}, "bond_angles_degrees": [100.9, 102.7, 105.5, 109.4, 110.9, 126.7]}], "end": [{"atom": "H283", "bonds_angstrom": {"Si203": 1.463}}, {"atom": "Si203", "bonds_angstrom": {"H283": 1.463, "O244": 1.619, "O276": 1.628, "O247": 1.636}, "bond_angles_degrees": [104.9, 106.2, 107.8, 111.8, 112.0, 114.0]}, {"atom": "Si216", "bonds_angstrom": {"O223": 1.623, "O269": 1.643, "O260": 1.658}, "bond_angles_degrees": [104.0, 108.7, 117.4]}]}, "near_atoms_in_HSE06_angstrom": {"start": {"H283": [-2.92, 1.07, 0.1], "O261": [1.43, 0.57, 1.58], "O276": [-1.23, -1.17, -1.44], "Si203": [0.3, -1.31, -2.0], "O247": [0.52, 0.18, -2.68], "O268": [0.48, 2.43, -1.34], "Si207": [-0.11, 1.68, -2.63], "Si216": [1.84, -2.49, -0.55], "O260": [2.75, -1.83, 0.66], "O245": [-1.73, 1.78, -2.59], "O231": [3.63, 0.55, 0.11], "Si188": [-2.56, -1.27, -2.36], "O223": [0.89, -3.67, 0.02], "O262": [-1.89, 2.0, 2.67], "O244": [0.25, -2.52, -3.11], "H189": [-3.57, -0.33, -1.87], "Si212": [4.13, -0.95, 0.49], "O249": [-3.54, -0.24, 2.66], "O269": [2.98, -3.13, -1.55], "O224": [-2.21, -1.02, -3.96], "Si196": [-3.25, 1.27, 3.19], "Si192": [0.11, -5.04, -0.37], "O246": [1.19, -4.22, 2.67], "O254": [-3.62, 3.33, -1.65], "O259": [4.94, -1.57, -0.77], "Si200": [0.07, -4.13, -3.27], "Si193": [4.4, -2.51, -2.01], "O281": [4.08, -1.62, -3.34], "O228": [-4.62, 1.96, 2.65], "H182": [0.18, -1.81, -5.42]}, "top, those over 0.1 Å from the start": {"H283": [0.0, 0.0, 0.0]}, "end, those over 0.1 Å from the start": {"H283": [1.43, -0.91, -1.52], "O276": [-1.13, -1.05, -1.6], "Si203": [0.28, -1.09, -2.41], "O247": [0.25, 0.22, -3.38], "O268": [0.7, 2.0, -1.53], "Si207": [-0.15, 1.7, -2.86], "Si216": [2.1, -2.95, -0.23], "O260": [3.06, -2.23, 0.91], "O231": [3.55, 0.3, 0.14], "O223": [1.32, -4.3, 0.21], "O244": [0.36, -2.5, -3.21], "Si212": [4.22, -1.11, 0.57], "O269": [3.12, -3.3, -1.46], "Si192": [0.16, -5.29, -0.37], "O259": [5.02, -1.64, -0.75]}}, "run_times": ["r²SCAN relaxation in our DFT code (282 atoms): 48 s on 16 vCPUs (AMD EPYC).", "r²SCAN single point with a search for lower states in our DFT code, 5 runs (281 to 282 atoms): 100 to 429 s each on 16 vCPUs (AMD EPYC, AMD EPYC 9755, Intel Xeon).", "sketches of the reaction's routes from a model of springs: 6 s on 2 vCPUs (AMD EPYC).", "searches for saddles and their ends with a learned potential, and not DFT (282 atoms): 82 s on one shared H100.", "r²SCAN single point in our DFT code, 2 runs (282 atoms): 199 to 217 s each on 16 vCPUs (Intel Xeon).", "r²SCAN relaxation of a reaction's end in our DFT code, 3 runs (281 to 282 atoms): 108 to 392 s each on 16 vCPUs (AMD EPYC, Intel Xeon, Intel Xeon 6975P-C).", "r²SCAN elastic band in our DFT code (282 atoms): 3,559 s on 16 vCPUs (Intel Xeon).", "HSE06 relaxation in our DFT code (282 atoms): 221 s on 16 vCPUs (AMD EPYC).", "HSE06 single point with a search for lower states in our DFT code (282 atoms): 29 s on one H200.", "HSE06 relaxation of a reaction's end in our DFT code, 3 runs (281 to 282 atoms): 314 to 1,375 s each on 16 vCPUs (Intel Xeon, Intel Xeon 6975P-C).", "HSE06 elastic band in our DFT code (282 atoms): 185 s on one H100.", "HSE06 single point with a search for lower states in our DFT code, 3 runs (282 atoms): 34 to 43 s each on one H100.", "HSE06 single point with a search for lower states in our DFT code (281 atoms): 929 s on 32 vCPUs (Intel Xeon).", "HISS single point with a search for lower states in our DFT code, 3 runs (282 atoms): 44 to 47 s each on one H100.", "HISS single point with a search for lower states in our DFT code (282 atoms): 53 s on one H200.", "HISS single point with a search for lower states in our DFT code (281 atoms): 1,183 s on 32 vCPUs (Intel Xeon).", "RPBE single point with a search for lower states in our DFT code, 5 runs (281 to 282 atoms): 92 to 148 s each on 16 vCPUs (AMD EPYC, Intel Xeon 6975P-C).", "r²SCAN+rVV10 single point with a search for lower states in our DFT code, 5 runs (281 to 282 atoms): 80 to 195 s each on 16 vCPUs (AMD EPYC, Intel Xeon).", "LC-ωPBE single point with a search for lower states in our DFT code, 4 runs (281 to 282 atoms): 64 to 68 s each on one H100.", "LC-ωPBE single point with a search for lower states in our DFT code (282 atoms): 68 s on one H200.", "r²SCAN displacements of hydrogen in our DFT code, 3 runs (282 atoms): 456 to 675 s each on 16 vCPUs (AMD EPYC, Intel Xeon)."]}